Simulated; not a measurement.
{"formula": "Cr5Si3", "space_group": "I4/mcm", "property": "formation and cohesive energy", "units": {"formation energy": "eV per atom", "cohesive energy": "eV per atom"}, "notes": ["The measured volume is a single paper's, mostly at room temperature, and other papers' can differ from it by 1 or 2%.", "These energies are for 0 K, without zero-point motion, and without spin–orbit coupling unless their method names it.", "The starting structure is a measured one from the Crystallography Open Database, with 16 atoms in the primitive cell.", "Each ground state has the lowest of a few collinear magnetic orders, which needn't be the real crystal's.", "A method without structure_from relaxed the crystal itself. Its time sums all of its runs on this crystal, with any search of magnetic orders. A method with structure_from starts from that ground state, whose runs its time leaves out, and so does one with relaxed_again_from, which then relaxes the crystal by its own method. Runs on elements and free atoms, which many crystals share, are mostly left out too. Machines differ, so like runs' times can differ severalfold. K-points are counted before symmetry."], "calculated": {"learned potentials": [{"method": "MACE-MPA-0 (a learned potential that was trained on PBE), at its own relaxed structure and not DFT's", "program": "UPET 0.3.1; MACE 0.3.16; ASE 3.30", "values": {"formation energy": -0.308}, "vCPU_hours": 0.35, "longest_run": "The learned potentials MACE-MPA-0, PET-MAD, PET-OMat and PET-OMATPES, relaxation in each (22 atoms): 37 s on 4 vCPUs (AMD EPYC)", "time_is_shared_with": ["PET-OMATPES", "PET-OMat"]}, {"method": "PET-OMat (a learned potential that was trained on PBE), at its own relaxed structure and not DFT's", "program": "UPET 0.3.1; MACE 0.3.16; ASE 3.30", "values": {"formation energy": -0.31}, "vCPU_hours": 0.35, "longest_run": "The learned potentials MACE-MPA-0, PET-MAD, PET-OMat and PET-OMATPES, relaxation in each (22 atoms): 37 s on 4 vCPUs (AMD EPYC)", "time_is_shared_with": ["PET-OMATPES", "MACE-MPA-0"]}, {"method": "PET-OMATPES (a learned potential that was trained on r²SCAN), at its own relaxed structure and not DFT's", "program": "UPET 0.3.1; MACE 0.3.16; ASE 3.30", "notes": ["In our tests against r²SCAN, PET-OMATPES's formation energies were typically 0.2 eV too low for each Cr (with a scatter of 0.15)."], "values": {"formation energy": -0.321}, "vCPU_hours": 0.35, "longest_run": "The learned potentials MACE-MPA-0, PET-MAD, PET-OMat and PET-OMATPES, relaxation in each (22 atoms): 37 s on 4 vCPUs (AMD EPYC)", "time_is_shared_with": ["PET-OMat", "MACE-MPA-0"]}], "the local density approximation": [{"method": "LDA", "program": "our DFT code", "notes": ["Its PAW files were made for PBE, and in tests two programs' LDA formation energies typically differed by 0.01 eV per atom, and by 0.02 in oxides."], "values": {"formation energy": -0.362}, "volume_above_measured_percent": -8.5, "magnetic_order": "none", "vCPU_hours": 0.85, "longest_run": "Our DFT code, LDA single point (32 atoms, 90 k-points, spin-polarised, light settings): 47 s on 4 vCPUs (AMD EPYC)"}], "GGAs": [{"method": "AM05", "program": "VASP 6.6.1", "values": {"formation energy": -0.405}, "volume_above_measured_percent": -6.5, "magnetic_order": "none"}, {"method": "BLYP", "program": "our DFT code", "values": {"formation energy": -0.089}, "volume_above_measured_percent": 0.4, "magnetic_order": "none", "vCPU_hours": 2.2, "longest_run": "Our DFT code, BLYP single point (32 atoms, 80 k-points, spin-polarised, light settings): 3.2 min on 4 vCPUs (Intel Xeon)"}, {"method": "PBE", "program": "VASP 6.6.1", "values": {"formation energy": -0.302}, "volume_above_measured_percent": -3.3, "magnetic_order": "none"}, {"method": "PBE", "program": "our DFT code", "values": {"formation energy": -0.303}, "volume_above_measured_percent": -3.3, "magnetic_order": "none", "vCPU_hours": 2.7, "longest_run": "Our DFT code, PBE single point (32 atoms, 80 k-points, spin-polarised, light settings): 2.9 min on 4 vCPUs (Intel Xeon)"}, {"method": "PBEsol", "program": "our DFT code", "values": {"formation energy": -0.365}, "volume_above_measured_percent": -6.2, "magnetic_order": "none", "vCPU_hours": 1.5, "longest_run": "Our DFT code, PBEsol single point (32 atoms, 80 k-points, spin-polarised, light settings): 87 s on 4 vCPUs (Intel Xeon)"}, {"method": "PBEsol", "program": "VASP 6.6.1", "values": {"formation energy": -0.365}, "volume_above_measured_percent": -6.1, "magnetic_order": "none"}, {"method": "revPBE", "program": "our DFT code", "values": {"formation energy": -0.28}, "volume_above_measured_percent": -2.0, "magnetic_order": "none", "vCPU_hours": 5.7, "longest_run": "Our DFT code, revPBE single point (16 atoms, 160 k-points, spin-polarised, light settings): 3.2 min on 4 vCPUs (Intel Xeon)"}, {"method": "RPBE", "program": "our DFT code", "values": {"formation energy": -0.271}, "volume_above_measured_percent": -1.5, "magnetic_order": "antiferromagnetic, undecided", "vCPU_hours": 1.5, "longest_run": "Our DFT code, RPBE single point (32 atoms, 80 k-points, spin-polarised, light settings): 66 s on 4 vCPUs (AMD EPYC)"}], "GGAs with dispersion forces": [{"method": "BEEF-vdW", "program": "VASP 6.6.1", "values": {"formation energy": -0.285}, "volume_above_measured_percent": -3.3, "magnetic_order": "none"}, {"method": "optB86b-vdW", "program": "VASP 6.6.1", "values": {"formation energy": -0.285}, "volume_above_measured_percent": -4.5, "magnetic_order": "none"}, {"method": "optB88-vdW", "program": "VASP 6.6.1", "values": {"formation energy": -0.206}, "volume_above_measured_percent": -3.2, "magnetic_order": "none"}, {"method": "PBE+D3", "program": "our DFT code", "values": {"formation energy": -0.386}, "volume_above_measured_percent": -6.3, "magnetic_order": "none", "vCPU_hours": 2.1, "longest_run": "Our DFT code, PBE+D3 single point (32 atoms, 80 k-points, spin-polarised, light settings): 3.0 min on 4 vCPUs (Intel Xeon)"}, {"method": "rev-vdW-DF2", "program": "VASP 6.6.1", "values": {"formation energy": -0.283}, "volume_above_measured_percent": -4.4, "magnetic_order": "none"}, {"method": "revPBE+D3", "program": "our DFT code", "values": {"formation energy": -0.45}, "volume_above_measured_percent": -7.9, "magnetic_order": "none", "vCPU_hours": 2.4, "longest_run": "Our DFT code, revPBE+D3 single point (32 atoms, 90 k-points, spin-polarised, light settings): 2.5 min on 4 vCPUs (Intel Xeon)"}, {"method": "rVV10", "program": "VASP 6.6.1", "values": {"formation energy": -0.224}, "volume_above_measured_percent": -2.5, "magnetic_order": "none"}, {"method": "vdW-DF-cx", "program": "VASP 6.6.1", "values": {"formation energy": -0.321}, "volume_above_measured_percent": -5.4, "magnetic_order": "none"}, {"method": "vdW-DF2", "program": "VASP 6.6.1", "values": {"formation energy": -0.041}, "volume_above_measured_percent": 1.4, "magnetic_order": "none"}, {"method": "vdW-DF3-opt2", "program": "VASP 6.6.1", "values": {"formation energy": -0.289}, "volume_above_measured_percent": -4.7, "magnetic_order": "none"}, {"method": "BEEF-vdW, with its ensemble's spread", "program": "VASP 6.6.1", "relaxed_again_from": "r²SCAN", "magnetic_order_of_its_ground_state": "antiferromagnetic", "uncertainty_of_the_calculation": {"formation energy": 0.18}, "values": {"formation energy": -0.284}}], "meta-GGAs": [{"method": "LAK", "program": "VASP 6.6.1", "values": {"formation energy": -0.066}, "volume_above_measured_percent": 5.7, "magnetic_order": "antiferromagnetic, undecided"}, {"method": "MS2", "program": "VASP 6.6.1", "notes": ["In our tests on magnetic metals, MS2's runs in VASP on one structure settled in states up to 0.17 eV per atom apart."], "values": {"formation energy": -0.125}, "volume_above_measured_percent": -1.6, "magnetic_order": "antiferromagnetic"}, {"method": "revTPSS", "program": "VASP 6.6.1", "notes": ["In our tests this functional took one or more elements, which it isn't run on, to energies that seem too low by over 0.1 eV per atom. A compound could do the same."], "values": {"formation energy": -0.368}, "volume_above_measured_percent": -5.9, "magnetic_order": "antiferromagnetic, undecided"}, {"method": "r²SCAN", "program": "our DFT code", "values": {"formation energy": -0.19, "cohesive energy": 4.12}, "volume_above_measured_percent": 0.1, "magnetic_order": "antiferromagnetic", "vCPU_hours": 68, "H100_GPU_hours": 0.25, "longest_run": "Our DFT code, r²SCAN single point, with its SCF unconverged (16 atoms, 160 k-points, spin-polarised, light settings): 27 min on 4 vCPUs (Intel Xeon 6975P-C)"}, {"method": "r²SCAN", "program": "VASP 6.6.1", "values": {"formation energy": -0.189, "cohesive energy": 4.11}, "volume_above_measured_percent": 0.2, "magnetic_order": "antiferromagnetic"}, {"method": "r²SCAN+D3", "program": "our DFT code", "values": {"formation energy": -0.241}, "volume_above_measured_percent": -1.6, "magnetic_order": "antiferromagnetic", "vCPU_hours": 66, "longest_run": "Our DFT code, r²SCAN+D3 single point (32 atoms, 96 k-points, spin-polarised, light settings): 16 min on 16 vCPUs (Intel Xeon)"}, {"method": "r²SCAN+D4", "program": "our DFT code", "values": {"formation energy": -0.223}, "volume_above_measured_percent": -1.3, "magnetic_order": "antiferromagnetic", "vCPU_hours": 61, "longest_run": "Our DFT code, r²SCAN+D4 single point, with its SCF unconverged (16 atoms, 160 k-points, spin-polarised, light settings): 14 min on 4 vCPUs (Intel Xeon)"}, {"method": "r²SCAN+rVV10", "program": "our DFT code", "values": {"formation energy": -0.208, "cohesive energy": 4.36}, "volume_above_measured_percent": -0.9, "magnetic_order": "antiferromagnetic", "vCPU_hours": 45, "longest_run": "Our DFT code, r²SCAN+rVV10 single point (16 atoms, 160 k-points, spin-polarised, light settings): 9.4 min on 16 vCPUs (Intel Xeon)"}, {"method": "SCAN", "program": "VASP 6.6.1", "values": {"formation energy": -0.184}, "volume_above_measured_percent": -0.3, "magnetic_order": "antiferromagnetic, undecided"}], "hybrid functionals": [{"method": "B3LYP", "program": "our DFT code", "values": {"formation energy": 0.085}, "volume_above_measured_percent": 14.2, "magnetic_order": "ferrimagnetic", "vCPU_hours": 117, "H100_GPU_hours": 0.25, "longest_run": "Our DFT code, B3LYP relaxation (16 atoms, 81 k-points, spin-polarised, 16 steps): 85 min on 16 vCPUs (AMD EPYC)", "notes_on_the_results": {"notes": ["Its relaxed structure has space group C2/m."]}}, {"method": "HSE06", "program": "our DFT code", "values": {"formation energy": -0.029}, "volume_above_measured_percent": 11.3, "magnetic_order": "antiferromagnetic", "vCPU_hours": 117, "H100_GPU_hours": 0.25, "longest_run": "Our DFT code, HSE06 relaxation (16 atoms, 81 k-points, spin-polarised, 13 steps): 2.3 h on 16 vCPUs (Intel Xeon)"}, {"method": "HSE06+D3", "program": "our DFT code", "values": {"formation energy": -0.118}, "volume_above_measured_percent": 4.8, "magnetic_order": "ferrimagnetic", "vCPU_hours": 144, "longest_run": "Our DFT code, HSE06+D3 relaxation (16 atoms, 81 k-points, spin-polarised, 27 steps): 5.0 h on 16 vCPUs (Intel Xeon)", "notes_on_the_results": {"notes": ["Its relaxed structure has space group Fmmm, to within 0.1 Å."]}}, {"method": "HSEsol", "program": "our DFT code", "values": {"formation energy": -0.079}, "volume_above_measured_percent": 7.0, "magnetic_order": "ferrimagnetic", "vCPU_hours": 108, "H100_GPU_hours": 0.25, "longest_run": "Our DFT code, HSEsol relaxation (16 atoms, 81 k-points, spin-polarised, 23 steps): 88 min on 16 vCPUs (AMD EPYC)", "notes_on_the_results": {"notes": ["Its relaxed structure has space group C2/m."]}}, {"method": "PBE0", "program": "our DFT code", "values": {"formation energy": -0.019}, "volume_above_measured_percent": 11.0, "magnetic_order": "antiferromagnetic", "vCPU_hours": 99, "H100_GPU_hours": 0.25, "longest_run": "Our DFT code, PBE0 relaxation (16 atoms, 81 k-points, spin-polarised, 10 steps): 67 min on 16 vCPUs (AMD EPYC)"}, {"method": "r²SCAN0", "program": "our DFT code", "values": {"formation energy": -0.052}, "volume_above_measured_percent": 23.1, "magnetic_order": "ferrimagnetic", "vCPU_hours": 125, "H100_GPU_hours": 0.25, "longest_run": "Our DFT code, r²SCAN0 relaxation (16 atoms, 81 k-points, spin-polarised, 10 steps): 65 min on 16 vCPUs (AMD EPYC)"}, {"method": "r²SCANh", "program": "our DFT code", "values": {"formation energy": -0.073}, "volume_above_measured_percent": 5.6, "magnetic_order": "antiferromagnetic", "vCPU_hours": 89, "H100_GPU_hours": 0.25, "longest_run": "Our DFT code, r²SCANh relaxation (16 atoms, 81 k-points, spin-polarised, 10 steps): 41 min on 16 vCPUs (AMD EPYC)"}], "the RPA": [{"method": "RPA", "program": "VASP 6.6.1", "structure_from": "r²SCAN", "magnetic_order_of_its_ground_state": "antiferromagnetic", "uncertainty_of_the_calculation": {"formation energy": 0.05, "cohesive energy": 0.08}, "notes": ["In our two tests on magnetic alloys the RPA was no surer than r²SCAN.", "The RPA's orbitals, r²SCAN's and not PBEsol's, were chosen here partly because they matched measured energies and volumes slightly better, in tests that may have included this crystal."], "values": {"formation energy": -0.21, "cohesive energy": 4.15}}]}, "without_a_value": [{"methods": ["r²SCAN in ABINIT"], "why": "It gave no result. It was stopped before it finished."}, {"methods": ["PBE+U in our DFT code"], "why": "Our set-up doesn't run it: PBE+U's Hubbard U and elements' energies were fitted to oxides, and don't hold in an alloy."}, {"methods": ["OFR2 in VASP"], "why": "It gave no result. The electrons settled in another state when the bands were calculated."}, {"methods": ["AFQMC on cohesion, on r²SCAN in our DFT code"], "why": "Our set-up doesn't run it: As it's set up here, AFQMC walks closed shells at one k-point, so it takes only an insulator without moments, and this crystal isn't one."}, {"methods": ["diffusion Monte Carlo on cohesion, on r²SCAN in our DFT code"], "why": "Our set-up doesn't run it: As it's set up here, diffusion Monte Carlo takes only an insulator without moments, and this crystal isn't one."}]}